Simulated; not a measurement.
{"formula": "Sc4HfSb5", "space_group": "Immm", "property": "Bader charges", "method": {"name": "r²SCAN+rVV10, with Bader's analysis of the density", "program": "our DFT code", "known_error": "In our tests on over 100 crystals, our DFT code's and VASP's mean charges of an element differed by 0.01 e in the median, and by about 0.3 e at most, in perchlorates, where our DFT code's match a calculation with all the electrons."}, "notes": ["Sites are numbered by element in the order of the structure's list, and are given only where an element's atoms differ by 0.05 e or more.", "A Bader charge is not an oxidation state: in a salt it's usually smaller, and in an alloy it also counts how the atoms share the space.", "Our own script averages the atoms' charges, and gives any maximum of the density on a bond between two like atoms of a non-metal or metalloid to those atoms.", "Electrons between the atoms, as in an electride, count as an atom's unless the density has a maximum there.", "The values leave out spin–orbit coupling."], "values": {"mean_charges_e": {"Sc": 1.57, "Hf": 1.6, "Sb": -1.57}, "charges_of_unlike_sites_e": {"Sb1": -1.56, "Sb2": -1.55, "Sb3": -1.61}, "mean_basin_volumes_Å3": {"Sc": 12.1, "Hf": 16.2, "Sb": 36.7}}, "structure": {"cell": {"a": 4.121, "b": 5.83, "c": 20.666}, "sites": [["Sc", "4i", 0, 0, 0.1997], ["Sc", "4i", 0, 0, 0.3994], ["Hf", "2a", 0, 0, 0], ["Sb", "2d", 0.5, 0, 0.5], ["Sb", "4j", 0.5, 0, 0.099], ["Sb", "4j", 0.5, 0, 0.2999]], "relaxed_in": "r²SCAN+rVV10", "starting_structure": "a calculated one from the Alexandria database"}, "ground_state": {"method": "r²SCAN+rVV10", "program": "our DFT code", "energy_above_hull_meV_per_atom": 19, "magnetic_order": "none"}, "run_times": {"this_property": ["Our DFT code, r²SCAN+rVV10 single point with Bader charges (10 atoms, 392 k-points): 16 s on 16 vCPUs (AMD EPYC)."]}}